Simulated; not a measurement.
{"formula": "K3Pr2ErTe6", "space_group": "C2/m", "property": "effective masses", "method": {"name": "r²SCAN+rVV10 without spin–orbit coupling or phonons, as the bare bands' conductivity masses, averaged over each edge's carriers at 300 K", "program": "Our DFT code and BoltzTraP2 26.3.1", "known_error": "We have no test with 4f electrons in the core, and in our tests against HSE06 with spin–orbit coupling, r²SCAN's mean masses were 8% off for the electrons of 12 semiconductors and 13% off for the holes of nine, which were mostly too light."}, "notes": ["A carrier's mass is the harmonic mean over directions.", "The distance to the next band is the least at one k-point, among the states within 0.1 eV of the edge.", "Spin–orbit coupling on its heavy atoms can change the masses markedly.", "Real 4f levels, which are left out, can lie within the gap, and then take the place of a band edge.", "Coordinates of k are in the reciprocal axes of the conventional cell.", "The remaining notes are on the crystal's structure and ground state.", "Pr and Er are calculated as trivalent, with their 4f electrons held in the core, so those moments and levels are left out. Their PAW files are pslibrary's, regenerated with an added f projector that was set by agreement with VASP.", "The gap in r²SCAN+rVV10 is typically 20 to 30% too narrow, by our tests.", "With spin–orbit coupling a gap in r²SCAN+rVV10 is usually too narrow, so it needn't be nearer the real one than the gap without.", "The ground state's values with spin–orbit coupling are our DFT code's without it, plus the changes that VASP finds in r²SCAN, since our DFT code can't add it with our PAW files that hold 4f electrons in the core."], "caution": "The crystal's structure or ground state is in some doubt; see the notes after the results.", "values": {"electron_mass_mₑ": 0.5, "electron_masses_by_direction_mₑ": {"along a": 0.43, "along b": 0.43, "normal to the ab plane": 0.73}, "electron_density_of_states_mass_mₑ": 1.4, "effective_density_of_conduction_states_at_300_K_per_cm3": 3.9e+19, "conduction_bottom_at": "zone-boundary point k = (0, 1, 0)", "distance_to_the_next_conduction_band_eV": 0.19, "hole_mass_mₑ": 0.55, "hole_masses_by_direction_mₑ": {"along a": 0.4, "along b": 0.4, "normal to the ab plane": 2.1}, "hole_density_of_states_mass_mₑ": 0.99, "effective_density_of_valence_states_at_300_K_per_cm3": 2.5e+19, "valence_top_at": "Γ", "distance_to_the_next_valence_band_eV": 0.0}, "structure": {"cell": {"a": 7.884, "b": 13.657, "c": 8.525, "beta": 107.99}, "sites": [["K", "2a", 0, 0, 0], ["K", "4g", 0, 0.3296, 0], ["Pr", "4h", 0, 0.1661, 0.5], ["Er", "2d", 0, 0.5, 0.5], ["Te", "4i", 0.2508, 0, 0.7172], ["Te", "8j", 0.2329, 0.3389, 0.7159]], "relaxed_in": "r²SCAN+rVV10", "starting_structure": "a calculated one from the Alexandria database"}, "ground_state": {"method": "r²SCAN+rVV10", "program": "our DFT code", "energy_above_hull_meV_per_atom": 5, "magnetic_order_without_4f_moments": "none"}, "notes_on_the_results": {"notes": ["Two bands meet at the valence top, to within 5 meV.", "The remaining notes are on the crystal's structure and ground state.", "The ground state's band edges weren't searched for again with spin–orbit coupling, so its gap with that may be too wide."]}, "run_times": {"this_property": ["Our DFT code, r²SCAN+rVV10 single point with band energies, 6 runs (12 atoms, 3×3×3 k-mesh): from 12 s (bands at 46 k-points) to 34 s (bands at 320 k-points) on 16 vCPUs, summing to 2.4 min.", "BoltzTraP2, band interpolation and Boltzmann transport (12 atoms, 6 bands, 743 irreducible k-points): 32 s on 4 vCPUs (AMD EPYC).", "Together these used 40 vCPU-minutes."]}}